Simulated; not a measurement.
{"material": "amorphous As₃₁Sb₁₅Se₅₄", "family": "chalcogenide glasses", "design": {"Ge": 0, "As": 31, "Sb": 15, "Si": 0, "Ga": 0, "chalcogens": {"Se": 100}}, "nominal_atomic_percent": {"As": 31, "Sb": 15, "Se": 54.0}, "method": "One small cell of this glass, which a learned potential quenched from the melt. r²SCAN-D3 in the DFT code relaxed the atoms without spin, in a cell whose volume the potential had set, and HSE06 was run on the result. A gap lies between a cell's highest filled and lowest empty levels at Γ. The gap without tail states leaves about four orbitals per hundred atoms out of each band. The formation energy is from the elements' crystals, with no correction. The quench is many orders of magnitude faster than any real melt's, and the glass has no hydrogen or pores, so a deposited film may be denser or lighter. This composition may crystallise or unmix when it is really melted. In tests r²SCAN-D3 lowered the potential's resting cells by 20 to 75 meV/atom, so the potential's structures are approximate. No glass with Sb and without Ge was compared with measurements. In such selenides this potential has given Sb four Se at 2.72 Å, where measured Ge–Ga–Sb–Se glasses have three at 2.58 Å, so this network may be its artefact.", "check_against_measurements": "None of these values has been checked against measurements.", "atoms_in_the_cell": {"As": 24, "Sb": 12, "Se": 42}, "shows_crystalline_order": false, "formation_energy_ev_per_atom": -0.069, "r2scan_gap_ev": 1.128, "r2scan_gap_without_tail_states_ev": 1.627, "hse06_gap_ev": 1.524, "hse06_gap_without_tail_states_ev": 2.063, "relaxation": {"converged": true, "steps": 22, "energy_change_ev": -3.282, "largest_force_left_ev_per_angstrom": 0.058}, "structure_from_the_learned_potential": {"cubic_cell_side_angstrom": 13.342, "positions_angstrom": {"As": [[12.735, 5.878, 7.488], [4.346, 1.975, 11.921], [4.298, 11.059, 12.977], [1.184, 10.138, 5.661], [0.481, 1.14, 1.278], [3.813, 0.821, 8.227], [5.751, 11.96, 6.069], [0.389, 2.571, 3.364], [12.873, 4.627, 0.883], [3.742, 6.713, 4.849], [11.065, 0.234, 11.558], [3.009, 7.634, 7.054], [10.44, 2.403, 8.833], [10.835, 3.34, 5.476], [12.531, 10.142, 10.95], [6.129, 0.599, 1.319], [8.48, 0.274, 2.178], [4.352, 3.813, 10.25], [10.198, 6.628, 1.586], [7.992, 2.265, 3.684], [5.828, 10.67, 10.975], [8.88, 10.103, 12.222], [4.071, 7.4, 10.411], [1.844, 5.681, 8.033]], "Sb": [[10.047, 10.04, 3.152], [7.02, 3.729, 9.242], [2.806, 12.773, 3.799], [10.691, 3.868, 12.655], [0.232, 0.09, 7.042], [9.565, 6.696, 9.206], [4.536, 7.991, 1.317], [7.369, 9.187, 7.496], [8.816, 6.464, 5.019], [9.58, 12.791, 5.829], [0.731, 7.468, 3.068], [12.28, 9.038, 0.087]], "Se": [[7.031, 8.639, 11.447], [6.456, 2.422, 13.084], [1.594, 0.953, 9.118], [7.996, 1.49, 5.955], [12.153, 2.161, 10.54], [8.908, 5.023, 7.284], [0.077, 10.9, 7.658], [11.049, 0.138, 8.098], [0.429, 11.701, 3.928], [9.612, 8.676, 6.2], [10.796, 11.204, 0.956], [13.136, 12.321, 11.857], [11.662, 1.502, 4.068], [1.101, 3.06, 13.286], [10.23, 10.29, 10.189], [11.92, 5.758, 9.746], [11.143, 5.446, 4.323], [5.642, 1.9, 3.29], [2.894, 9.077, 12.941], [12.78, 3.499, 6.911], [7.942, 11.71, 3.574], [10.376, 7.43, 12.626], [8.424, 8.19, 2.228], [10.673, 1.426, 0.277], [2.697, 0.221, 1.324], [5.81, 9.613, 5.487], [3.897, 11.809, 7.603], [12.915, 8.444, 5.217], [1.783, 5.453, 4.29], [5.079, 0.381, 10.258], [1.72, 6.817, 10.127], [4.626, 5.513, 11.873], [7.574, 12.099, 11.826], [3.076, 8.72, 3.486], [0.654, 6.534, 0.011], [4.966, 6.736, 8.207], [5.712, 10.299, 1.411], [8.95, 4.655, 1.18], [7.704, 11.83, 7.62], [2.137, 1.756, 4.814], [8.17, 5.318, 10.909], [8.458, 1.694, 9.996]]}}, "structure_relaxed_by_dft": {"cubic_cell_side_angstrom": 13.342, "positions_angstrom": {"As": [[12.851, 5.859, 7.536], [4.541, 2.15, 12.207], [4.275, 10.937, 12.726], [1.279, 10.518, 5.769], [0.489, 0.789, 1.344], [3.801, 0.988, 8.4], [5.715, 12.038, 6.243], [0.627, 2.327, 3.354], [12.884, 4.057, 1.045], [3.722, 6.773, 4.861], [10.912, 0.471, 11.555], [2.649, 7.783, 6.888], [10.147, 2.422, 8.694], [11.123, 3.575, 5.268], [12.53, 10.402, 11.055], [6.293, 0.423, 1.226], [8.627, 0.147, 2.163], [4.517, 3.822, 10.429], [10.171, 6.915, 1.578], [7.927, 2.131, 3.538], [5.825, 10.393, 10.809], [8.795, 10.105, 12.348], [4.276, 7.385, 10.302], [1.969, 5.679, 8.035]], "Sb": [[10.01, 10.122, 3.157], [6.859, 3.834, 9.021], [2.848, 12.32, 3.578], [10.709, 4.142, 12.719], [0.036, 0.497, 6.973], [9.556, 6.815, 9.206], [4.555, 8.004, 1.256], [7.095, 8.58, 7.325], [8.294, 6.934, 5.331], [9.352, 12.511, 6.091], [0.422, 6.86, 3.193], [12.31, 9.389, 0.228]], "Se": [[7.146, 8.51, 11.487], [6.818, 2.208, 13.031], [1.507, 1.204, 9.06], [8.265, 1.534, 5.824], [11.848, 2.446, 10.472], [9.329, 5.322, 7.092], [13.08, 11.268, 7.423], [10.927, 0.18, 8.205], [0.413, 11.324, 3.649], [9.62, 9.039, 6.048], [10.785, 11.41, 0.905], [13.045, 12.684, 11.697], [11.787, 1.549, 4.076], [0.9, 2.536, 13.07], [10.256, 10.423, 10.355], [12.0, 5.946, 9.779], [11.553, 5.462, 3.855], [5.583, 1.561, 3.257], [2.813, 8.982, 12.947], [12.93, 3.521, 6.856], [7.907, 11.671, 3.64], [10.566, 7.674, 12.607], [8.349, 8.402, 2.135], [10.557, 1.686, 0.312], [2.759, 13.317, 1.245], [5.548, 9.691, 5.576], [3.831, 11.998, 7.76], [0.407, 8.306, 6.026], [2.015, 5.155, 4.345], [4.578, 0.305, 10.603], [1.888, 6.931, 10.076], [4.838, 5.655, 11.904], [7.369, 12.01, 11.726], [3.003, 8.496, 3.327], [0.783, 6.063, 0.684], [5.185, 6.479, 8.278], [5.622, 10.376, 1.286], [8.885, 4.985, 1.212], [7.5, 11.933, 7.835], [2.291, 1.236, 4.791], [8.237, 5.171, 10.735], [8.173, 1.609, 9.736]]}}, "run_times": ["a learned potential's quench at 0.5 K/ps in LAMMPS, 4 melts to a run, 4 runs (400 atoms): 4,752 to 6,638 s each on 4 vCPUs (AMD EPYC, Intel Xeon).", "a learned potential's quench of 6 small cells in LAMMPS (78 atoms): 213 s on 4 vCPUs (AMD EPYC).", "r²SCAN-D3 relaxation, 6 runs (78 to 83 atoms): 299 to 525 s each on 16 vCPUs (Intel Xeon).", "r²SCAN-D3 single point, 6 runs (78 to 83 atoms): 12 to 27 s each on 16 vCPUs (AMD EPYC, Intel Xeon).", "HSE06 single point, 6 runs (78 to 83 atoms): 31 to 94 s each on 16 vCPUs (AMD EPYC, Intel Xeon)."]}